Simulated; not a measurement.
{"formula": "MnScO3", "space_group": "P6_3cm", "property": "phonon spectrum", "method": {"name": "harmonic phonons by finite displacements in r²SCAN+U", "program": "The DFT code for the forces and phonopy 4.13 for the interpolation, with our own scripts for the force constants and sums", "known_error": "In our tests of r²SCAN on magnetic insulators, mostly with a U, the highest optical frequency at Γ, without any longitudinal shift, was typically 1% from the measured one and at worst 35% (17 crystals), and the entropy, which lacks the spins' part, up to 22% too low (4)."}, "notes": ["The force constants are from frozen waves at 6 distinct wavevectors, on a superlattice that is at least 11 Å across.", "Its magnetic state has less symmetry than its space group, as has any distortion that comes with it, which can split modes, and where it makes two kinds of one named point, the softer is listed.", "The LO–TO splitting is from Born charges and ε∞ found by perturbation theory with PBEsol+U, on the crystal as relaxed in PBEsol+U, with a U of 3.9 eV on Mn, so the longitudinal modes and the highest frequency are less sure than the rest.", "The sums over the modes are given whether or not the crystal survives to each temperature, and leave out anharmonicity, thermal expansion and the spins' part.", "The forces are those of its calculated ferrimagnetic order at 0 K.", "An instability between the calculated wavevectors could be missed, as could a weak one to a uniform strain.", "The Debye temperature is that of a Debye spectrum with the same mean frequency, and can lie far from the usual one, which rests on the sound waves.", "The dispersion's lines are in the reciprocal axes of the conventional cell, and run from Γ up to the wave that doubles the primitive cell. A point with * is interpolated, which is least sure for the lowest branches, and can make a real mode imaginary. At ζ = 0 the longitudinal modes have their shift for that direction. The moments make some equivalent directions unlike. Each line is only one of those, and its indices don't say which.", "The remaining notes are on the crystal's structure and ground state.", "In our tests on oxides, the gap in r²SCAN with a U missed measured ones by 0.5 eV on average, and was about as often too wide as too narrow.", "r²SCAN+U can choose the wrong magnetic order, or give one to a crystal that really has none."], "values": {"has_imaginary_modes": false, "highest_frequency_cm-1": 763, "optical_frequencies_at_gamma_cm-1": [121, 122, 144, 144, 146, 146, 153, 156, 171, 192, 192, 193, 196, 216, 224, 226, 228, 230, 237, 237, 261, 272, 275, 282, 288, 290, 291, 298, 300, 301, 301, 320, 320, 320, 320, 327, 327, 344, 344, 353, 354, 355, 358, 367, 369, 389, 390, 395, 395, 402, 403, 406, 407, 409, 410, 428, 431, 432, 443, 448, 449, 470, 474, 480, 511, 516, 522, 527, 530, 535, 542, 543, 544, 547, 547, 582, 603, 603, 605, 605, 645, 646, 661, 662, 689, 710, 756], "frequencies_at_zone_boundary_cm-1": {"A": [72, 72, 72, 72, 134, 134, 141, 141, 142, 142, 180, 180, 181, 181, 182, 182, 213, 213, 233, 233, 234, 234, 249, 249, 256, 256, 300, 300, 300, 300, 302, 302, 313, 313, 319, 319, 320, 320, 335, 335, 336, 336, 355, 355, 357, 357, 366, 366, 391, 391, 393, 393, 410, 410, 411, 411, 415, 415, 419, 419, 440, 440, 440, 440, 479, 479, 516, 516, 529, 529, 532, 532, 539, 539, 540, 540, 542, 542, 604, 604, 606, 606, 645, 645, 661, 661, 699, 699, 762, 762], "M": [100, 112, 124, 127, 130, 143, 148, 156, 163, 163, 178, 179, 187, 191, 199, 200, 208, 210, 215, 215, 217, 217, 234, 236, 259, 267, 278, 281, 284, 287, 298, 298, 298, 311, 314, 322, 334, 335, 338, 341, 346, 352, 357, 360, 360, 363, 369, 381, 381, 388, 395, 396, 400, 409, 417, 419, 422, 432, 437, 465, 470, 470, 471, 473, 482, 483, 483, 486, 500, 502, 502, 502, 517, 528, 531, 554, 554, 586, 599, 609, 612, 634, 653, 655, 656, 672, 675, 676, 696, 699], "L": [110, 110, 123, 123, 127, 127, 147, 147, 152, 152, 187, 187, 198, 198, 206, 206, 213, 213, 224, 224, 227, 227, 247, 247, 256, 256, 260, 260, 276, 276, 298, 298, 299, 299, 329, 329, 330, 330, 341, 341, 349, 349, 349, 349, 365, 365, 378, 378, 388, 388, 396, 396, 400, 400, 423, 423, 428, 428, 444, 444, 466, 466, 472, 472, 483, 483, 488, 488, 500, 500, 502, 502, 526, 526, 532, 532, 554, 554, 621, 621, 646, 646, 647, 647, 670, 670, 679, 679, 683, 683]}, "dispersion_cm-1": {"(ζ, 0, 0)": {"ζ = 0": [0, 0, 0, 121, 122, 144, 144, 146, 147, 153, 156, 171, 192, 193, 195, 197, 216, 224, 226, 228, 230, 237, 237, 261, 272, 275, 282, 288, 290, 291, 299, 301, 301, 301, 320, 320, 320, 320, 327, 327, 343, 346, 353, 355, 358, 367, 369, 388, 389, 390, 395, 396, 402, 403, 406, 409, 410, 428, 431, 431, 443, 448, 449, 470, 474, 480, 511, 516, 522, 527, 530, 535, 542, 543, 544, 547, 547, 582, 597, 603, 603, 605, 626, 645, 646, 661, 662, 689, 710, 756], "ζ = 1/4*": [54, 79, 116, 128, 130, 135, 143, 144, 147, 160, 163, 174, 187, 190, 194, 205, 213, 219, 219, 229, 234, 246, 248, 250, 251, 261, 262, 273, 279, 282, 285, 294, 297, 312, 325, 326, 327, 339, 339, 343, 348, 348, 356, 364, 365, 366, 371, 375, 386, 390, 393, 395, 404, 410, 412, 414, 418, 421, 429, 433, 456, 458, 458, 472, 478, 479, 505, 507, 509, 511, 523, 523, 528, 530, 534, 552, 558, 587, 589, 606, 610, 629, 638, 649, 651, 664, 665, 685, 693, 736], "ζ = 1/2": [100, 112, 124, 127, 130, 143, 148, 156, 163, 163, 178, 179, 187, 191, 199, 200, 208, 210, 215, 215, 217, 217, 234, 236, 259, 267, 278, 281, 284, 287, 298, 298, 298, 311, 314, 322, 334, 335, 338, 341, 346, 352, 357, 360, 360, 363, 369, 381, 381, 388, 395, 396, 400, 409, 417, 419, 422, 432, 437, 465, 470, 470, 471, 473, 482, 483, 483, 486, 500, 502, 502, 502, 517, 528, 531, 554, 554, 586, 599, 609, 612, 634, 653, 655, 656, 672, 675, 676, 696, 699]}, "(ζ, ζ, 0)": {"ζ = 0": [0, 0, 0, 121, 122, 144, 144, 146, 146, 153, 156, 171, 192, 193, 195, 197, 216, 224, 226, 228, 230, 237, 237, 261, 272, 275, 282, 288, 290, 291, 299, 301, 301, 301, 320, 320, 320, 320, 327, 327, 344, 346, 353, 355, 358, 367, 369, 388, 389, 390, 395, 396, 402, 403, 406, 409, 410, 428, 430, 431, 443, 448, 449, 470, 474, 480, 511, 516, 522, 527, 530, 535, 542, 543, 544, 547, 547, 582, 597, 603, 604, 605, 625, 645, 646, 661, 662, 689, 710, 756], "ζ = 1/3*": [104, 106, 108, 137, 139, 141, 159, 160, 171, 172, 173, 178, 184, 186, 193, 194, 196, 209, 210, 212, 213, 231, 235, 240, 269, 270, 270, 275, 278, 291, 293, 308, 323, 324, 327, 330, 333, 333, 335, 336, 341, 347, 348, 352, 353, 353, 362, 376, 388, 388, 388, 405, 409, 411, 419, 420, 421, 433, 434, 468, 470, 472, 475, 475, 479, 487, 488, 489, 490, 491, 494, 496, 519, 524, 535, 557, 561, 574, 602, 604, 608, 650, 651, 659, 666, 670, 673, 681, 682, 695], "ζ = 1/2": [105, 107, 124, 127, 134, 138, 151, 154, 163, 163, 177, 180, 188, 191, 199, 200, 207, 210, 215, 215, 217, 219, 234, 237, 259, 267, 279, 281, 285, 287, 296, 297, 297, 311, 315, 322, 333, 335, 339, 341, 346, 352, 356, 360, 360, 361, 369, 380, 382, 390, 394, 396, 397, 412, 415, 421, 423, 432, 437, 466, 467, 471, 471, 473, 480, 484, 486, 486, 499, 500, 501, 502, 517, 527, 533, 553, 557, 584, 598, 610, 613, 633, 651, 658, 660, 666, 674, 675, 695, 701]}, "(0, 0, ζ)": {"ζ = 0": [0, 0, 0, 121, 122, 144, 144, 146, 146, 153, 156, 171, 192, 192, 193, 196, 216, 224, 226, 228, 230, 237, 237, 270, 272, 275, 285, 288, 290, 292, 298, 301, 301, 301, 320, 320, 320, 320, 327, 327, 343, 344, 353, 354, 355, 367, 369, 379, 389, 390, 395, 395, 402, 403, 406, 407, 409, 410, 428, 431, 432, 448, 449, 449, 472, 474, 511, 516, 522, 527, 530, 534, 535, 542, 543, 544, 547, 547, 603, 603, 605, 605, 645, 646, 661, 662, 689, 710, 741, 756], "ζ = 1/4*": [36, 37, 70, 103, 104, 142, 143, 143, 144, 167, 167, 174, 187, 189, 189, 190, 199, 224, 229, 231, 232, 236, 236, 258, 264, 264, 294, 294, 299, 301, 301, 302, 302, 307, 319, 319, 320, 321, 329, 329, 341, 341, 353, 353, 357, 363, 365, 376, 390, 391, 394, 394, 406, 407, 409, 409, 410, 411, 424, 433, 434, 436, 446, 446, 476, 478, 513, 516, 524, 529, 531, 534, 535, 541, 541, 543, 545, 545, 603, 603, 606, 606, 645, 646, 661, 661, 693, 705, 750, 761], "ζ = 1/2": [72, 72, 72, 72, 134, 134, 141, 141, 142, 142, 180, 180, 181, 181, 182, 182, 213, 213, 233, 233, 234, 234, 249, 249, 256, 256, 300, 300, 300, 300, 302, 302, 313, 313, 319, 319, 320, 320, 335, 335, 336, 336, 355, 355, 357, 357, 366, 366, 391, 391, 393, 393, 410, 410, 411, 411, 415, 415, 419, 419, 440, 440, 440, 440, 479, 479, 516, 516, 529, 529, 532, 532, 539, 539, 540, 540, 542, 542, 604, 604, 606, 606, 645, 645, 661, 661, 699, 699, 762, 762]}}, "density_of_states": {"bin_width_cm-1": 40, "percent_of_modes": [0, 1, 3, 6, 7, 8, 7, 6, 11, 8, 8, 6, 8, 6, 1, 4, 6, 3, 0, 0]}, "mean_frequency_cm-1": 376, "mean_frequency_by_element_cm-1": {"Mn": 272, "Sc": 266, "O": 447}, "debye_temperature_of_the_mean_frequency_K": 721, "widest_gap_cm-1": 0, "zero_point_energy_meV_per_atom": 69.9, "vibrational_free_energy_meV_per_atom": {"50 K": 70, "100 K": 69, "200 K": 63, "298 K": 49, "600 K": -27, "1000 K": -184}, "vibrational_entropy_J_per_K_mol_atoms": {"50 K": 0.5, "100 K": 2.8, "200 K": 9.8, "298 K": 16.4, "600 K": 31.3, "1000 K": 43.4}, "isochoric_heat_capacity_J_per_K_mol_atoms": {"50 K": 1.5, "100 K": 6.0, "200 K": 14.3, "298 K": 18.8, "600 K": 23.1, "1000 K": 24.2}, "isochoric_specific_heat_at_298_K_J_per_g_K": 0.634, "mean_on_site_force_constant_N_per_m": {"Mn": 308, "Sc": 215, "O": 209}, "rms_displacement_along_one_axis_at_298_K_Å": {"Mn": 0.066, "Sc": 0.064, "O": 0.072}, "rms_displacement_along_one_axis_at_0_K_Å": {"Mn": 0.039, "Sc": 0.041, "O": 0.053}, "rms_displacement_by_axis_at_298_K_Å": {"Mn": {"c": 0.053, "perpendicular to c": 0.072}, "Sc": {"c": 0.065, "perpendicular to c": 0.064}, "O": {"c": 0.066, "perpendicular to c": 0.075}}}, "structure": {"cell": {"a": 5.838, "c": 11.18}, "sites": [["Mn", "6c", 0.3331, 0, 0], ["Sc", "2a", 0, 0, 0.2247], ["Sc", "4b", "1/3", "2/3", 0.2703], ["O", "2a", 0, 0, 0.0319], ["O", "4b", "1/3", "2/3", 0.4736], ["O", "6c", 0.3017, 0, 0.832], ["O", "6c", 0.366, 0, 0.1671]], "relaxed_in": "r²SCAN+U (U = 1.7 eV on Mn)", "starting_structure": "a calculated one from the Materials Project"}, "ground_state": {"method": "r²SCAN+U", "program": "dft", "energy_above_hull_meV_per_atom": 0, "magnetic_order": "ferrimagnetic"}, "notes_on_the_results": {"notes": ["The optical frequencies at Γ are without the shift of the longitudinal modes, which takes none above the highest.", "The zone's boundary is listed only where a wave doubles the cell. The softest mode there has 35% of its kinetic energy on Mn, 34% on Sc and 31% on O, and moves the atoms mostly perpendicular to c.", "The spectrum has no gap wider than 6 cm⁻¹."]}, "run_times": {"this_property": ["r²SCAN+U single point, 217 runs (spin-polarised): from 35 s (30 atoms, 64 k-points) to 2.7 min (60 atoms, 32 k-points) on 16 vCPUs (AMD EPYC), summing to 5.6 h.", "PBEsol+U single point, 2 runs (30 atoms, 32 k-points, spin-polarised): 36 to 37 s each on 4 vCPUs (AMD EPYC).", "PBEsol+U single point (30 atoms, 120 k-points, spin-polarised): 34 s on 16 vCPUs (AMD EPYC).", "PBEsol+U search for the lowest filling of the orbitals (30 atoms, 12 k-points, spin-polarised, light settings): 52 s on 4 vCPUs (AMD EPYC).", "PBEsol+U relaxation (30 atoms, 32 k-points, spin-polarised, 5 steps): 22 s on 16 vCPUs (AMD EPYC).", "PBEsol+U single point with band energies, 2 runs (30 atoms, 120 k-points, spin-polarised): 27 s (bands at 4 k-points) and 52 s (bands at 56 k-points) on 16 vCPUs (AMD EPYC).", "PBEsol+U DFPT permittivity and Born charges with their ground state (30 atoms, 81 k-points, 160-point k-mesh for the field's response in a reduced basis, spin-polarised): 5.6 min on 32 vCPUs (AMD EPYC).", "phonopy, phonon spectrum and thermal properties from given force constants (30 atoms): 12 s on 4 vCPUs (AMD EPYC).", "phonopy, phonon density of states from given force constants (30 atoms): 5 s on 4 vCPUs (AMD EPYC).", "phonopy, phonon dispersion from given force constants (30 atoms): 3 s on 4 vCPUs (AMD EPYC).", "Together these used 93 vCPU-hours."]}}